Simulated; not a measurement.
{"formula": "CdNiGa4O8", "space_group": "R3m", "property": "altermagnetism and spin splitting", "method": {"name": "r²SCAN+U (U = 2.4 eV on Ni)", "program": "dft", "known_error": "Its classing of a given order agreed with a second analysis for all 137 antiferromagnets in our tests, so it is as sure as the calculated order and structure."}, "notes": ["These values belong to the calculated collinear order, which may well not be the real one, and another order would have others.", "In the calculated order, spins are opposed in half of the Ni–Ni pairs at 5.98 Å and in all at 8.46 Å. The real crystal's pattern can be another.", "The remaining notes are on the crystal's structure and ground state.", "In our tests on oxides of divalent Mn or Ni, the gap in r²SCAN with a U was mostly too narrow, by up to 1.8 eV.", "r²SCAN+U can choose the wrong magnetic order, or give one to a crystal that really has none."], "structure": {"cell": {"a": 5.98, "c": 14.669}, "sites": [["Cd", "3a", 0, 0, 0], ["Ni", "3a", 0, 0, 0.3758], ["Ga", "3a", 0, 0, 0.7567], ["Ga", "9b", 0.1631, 0.8369, 0.2114], ["O", "3a", 0, 0, 0.1421], ["O", "3a", 0, 0, 0.6228], ["O", "9b", 0.159, 0.841, 0.4676], ["O", "9b", 0.1884, 0.8116, 0.951]], "relaxed_in": "r²SCAN+U (U = 2.4 eV on Ni)", "starting_structure": "a calculated one from the Alexandria database"}, "values": {"is_altermagnet": false, "largest_spin_moment_within_a_sphere_μB": 1.67}, "ground_state": {"method": "r²SCAN+U", "program": "dft", "energy_above_hull_meV_per_atom": 51, "magnetic_order": "antiferromagnetic"}, "notes_on_the_results": {"notes": ["It isn't an altermagnet, since a translation takes one spin's atoms to the other's, which makes the two spins' bands the same at every k-point. None of the orders that were searched is one."]}}